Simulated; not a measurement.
{"formula": "SmCo2In", "space_group": "Pmma", "property": "plasma frequency and Fermi velocity", "method": {"name": "r²SCAN", "program": "Our DFT code and BoltzTraP2 26.3.1", "known_error": "In our tests on 28 metals, its plasma frequencies missed the measured ones by 13% in the median and were mostly too high, most of all in the magnets Fe and FeSn, at 1.7 and 2.6 times the measured."}, "notes": ["BoltzTraP2 interpolated the bands from 2145 irreducible k-points. The sums over the Fermi surface are at 300 K, without spin–orbit coupling. The plasma frequency is Drude's, unscreened. All electrons are taken to have one mean free path λ, which isn't calculated. Correlations that make electrons heavier are left out.", "These are the figures of the magnetic order that is given, and can change much with that order.", "The remaining notes are on the crystal's structure and ground state.", "Sm is calculated as trivalent, with its 4f electrons held in the core, so their moment and levels are left out. Its PAW file is pslibrary's, regenerated with an added f projector that was set by agreement with VASP.", "r²SCAN puts the magnetic metals Cr, Fe and Co too low in energy beside many of their compounds, so one that has been made can seem unstable, most of all where that element is among its competing phases.", "r²SCAN can give a metal moments that are too large, or that the real one lacks, and can choose the wrong order."], "caution": "The crystal's structure or ground state is in some doubt; see the notes after the results.", "values": {"plasma_frequency_eV": 2.45, "rms_fermi_velocity_1e5_m_per_s": 2.67, "resistivity_times_mean_free_path_1e-16_ohm_m2": 24.0, "lowest_plasma_frequency_eV": 1.89, "highest_plasma_frequency_eV": 2.93, "resistivity_times_mean_free_path_along_best_axis_1e-16_ohm_m2": 18.3, "resistivity_times_mean_free_path_along_worst_axis_1e-16_ohm_m2": 41.2}, "structure": {"cell": {"a": 5.05, "b": 4.01, "c": 7.398}, "sites": [["Sm", "2e", 0.25, 0, 0.2942], ["Co", "2b", 0, 0.5, 0], ["Co", "2e", 0.25, 0, 0.9221], ["In", "2f", 0.25, 0.5, 0.656]], "relaxed_in": "r²SCAN", "starting_structure": "a calculated one from the Materials Project"}, "ground_state": {"method": "r²SCAN", "program": "our DFT code", "energy_above_hull_meV_per_atom": 43, "magnetic_order_without_4f_moments": "antiferromagnetic", "kind_of_order_is_decided_in_this_method": false}, "notes_on_the_results": {"notes": ["The plasma frequency is 2.93 eV along b, 2.43 along a and 1.89 along c, with a root mean square of 2.45. On their own k-mesh, these sums have 0.60 states per eV and atom at the Fermi level.", "The resistivity times λ is 18.3 × 10⁻¹⁶ Ω m² along b, 21.8 along a and 41.2 along c, with a harmonic mean of 24.0.", "The remaining notes are on the crystal's structure and ground state.", "The magnetic order is undecided, since the lowest states are too close to rank with confidence."]}, "run_times": {"this_property": ["Our DFT code, r²SCAN single point with band energies, 16 runs (16 atoms, 288 k-points, spin-polarised): from 28 s (bands at 60 k-points) to 84 s (bands at 320 k-points) on 16 vCPUs (AMD EPYC), summing to 17 min.", "BoltzTraP2, band interpolation and Boltzmann transport, 5 runs (16 atoms, 22 bands): from 4 s (60 irreducible k-points) to 29 s (2,145 irreducible k-points) on 4 vCPUs (Intel Xeon), summing to 49 s.", "Together these used 4.6 vCPU-hours."]}}